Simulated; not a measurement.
{"formula": "La2Ti2O7", "space_group": "P2_1", "property": "the electronic and static permittivities, Born charges and optical vibrations at Γ", "method": {"name": "the dielectric response, starting from the crystal as relaxed in r²SCAN+D3", "program": "our DFT code", "run_in": "r²SCAN+D3", "as_run": ["Our DFT code calculated the response to a field and the vibrations at Γ by perturbation theory in r²SCAN+D3, for the relaxed crystal."], "by_quantity": ["birefringence: r²SCAN+D3, of the electrons alone, at long wavelengths; in size", "refractive index: r²SCAN+D3, of the electrons alone, at long wavelengths"], "in_general": "Perturbation theory gives the electronic permittivity and, except in most magnets, the Born charges. Where it can't take the ground state's functional, another stands in. Harmonic vibrations give the ions' part. Against measurements, r²SCAN's electronic permittivity was typically 5% off (HSE06's 2%), at worst 31% high or 66% low, and the top frequency 3%. Across 120 crystals, r²SCAN's static permittivity was typically 4% off below 20, and 21% above. Our DFT code gives the electrons' response and force constants. A repeat uses VASP. Our own scripts take slopes where runs give only forces or Berry phases, impose symmetry and sum rules, find the modes, and apply Gonze and Lee's formulas."}, "notes": ["Our DFT code calculated the response to a field and the vibrations at Γ by perturbation theory in r²SCAN+D3, for the relaxed crystal."], "structure": {"cell": {"a": 7.775, "b": 5.54, "c": 13.004, "beta": 98.62}, "sites": [["La", "2a", 0.1476, 0, 0.0834], ["La", "2a", 0.2264, 0.5867, 0.4018], ["La", "2a", 0.2791, 0.0924, 0.6147], ["La", "2a", 0.3504, 0.5419, 0.8899], ["Ti", "2a", 0.0317, 0.581, 0.6191], ["Ti", "2a", 0.0781, 0.0517, 0.8231], ["Ti", "2a", 0.417, 0.5481, 0.1736], ["Ti", "2a", 0.4725, 0.0822, 0.3793], ["O", "2a", 0.0322, 0.3247, 0.5173], ["O", "2a", 0.0301, 0.8913, 0.6863], ["O", "2a", 0.0871, 0.7906, 0.9086], ["O", "2a", 0.1028, 0.3812, 0.727], ["O", "2a", 0.1214, 0.2722, 0.931], ["O", "2a", 0.1741, 0.6281, 0.1954], ["O", "2a", 0.2233, 0.0473, 0.3923], ["O", "2a", 0.2734, 0.6547, 0.5935], ["O", "2a", 0.3274, 0.0179, 0.8088], ["O", "2a", 0.3836, 0.2772, 0.1012], ["O", "2a", 0.4028, 0.7631, 0.0607], ["O", "2a", 0.4383, 0.3957, 0.315], ["O", "2a", 0.477, 0.324, 0.5192], ["O", "2a", 0.4888, 0.8871, 0.27]], "relaxed_in": "r²SCAN+D3", "starting_structure": "a measured one from the Crystallography Open Database"}, "values": {"electronic_permittivity": 5.2, "static_permittivity": 56.4, "refractive_index": 2.28, "birefringence": 0.108, "lowest_optical_vibration_at_Γ_in_cm⁻¹": 38, "highest_vibration_at_Γ_without_the_longitudinal_shift_in_cm⁻¹": 802, "highest_vibration_at_Γ_with_the_longitudinal_shift_in_cm⁻¹": 827}, "notes_on_the_results": {"notes": ["Electronic permittivity ε∞, with the ions held: 5.31 along b, and from 4.89 to 5.38 in the plane of a and c, with a mean of 5.20. Well below the gap and above the vibrations, the mean gives a refractive index of 2.280, and the birefringence is 0.108.", "Born charges in e, as means over directions, with their range over an element's sites: La +4.11 to +4.50, Ti +5.50 to +5.64, O −3.04 to −2.57.", "Static permittivity, with the ions free and the cell held: 50.1 along b, and from 39.4 to 79.7 in the plane of a and c, with a mean of 56.4. Of the 51.2 that the ions add to the mean, 8.67 comes from the vibration at 189 cm⁻¹ (kinetic energy 50% Ti and 42% O), 5.00 from that at 49 cm⁻¹ (78% La and 15% O) and 4.31 from that at 38 cm⁻¹ (74% La, 16% O and 10% Ti). The polar vibrations' mean frequency, weighted by what each adds and taken over inverse squares, is 84 cm⁻¹.", "Optical vibrations at Γ, without the longitudinal shift, run from 38 to 802 cm⁻¹, and number 129. The lowest one's kinetic energy is 74% La, 16% O and 10% Ti, and the highest one's 88% O and 12% Ti. With the field that a long polar wave brings, the highest frequency in any direction is 827 cm⁻¹, and that vibration's kinetic energy is 80% O and 20% Ti."]}, "run_times": {"this_calculation": ["Our DFT code, r²SCAN+D3 DFPT Γ-point phonons, permittivity and Born charges with their ground state (44 atoms, 18 k-points, further k-points of its own for the field's response): 4.3 min on 16 vCPUs (AMD EPYC).", "Our DFT code, r²SCAN+D3 DFPT Γ-point phonons with their ground state (44 atoms, 72 k-points): 40 min on 16 vCPUs (Intel Xeon).", "Together these used 12 vCPU-hours."]}}